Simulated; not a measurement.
{"formula": "Ba2BiV3O11", "space_group": "P2_1/c", "property": "orbital make-up of the electronic states", "method": {"name": "r²SCAN, with Löwdin's projections of the states", "program": "our DFT code", "known_error": "In our tests on 61 crystals, our DFT code and VASP agreed within 0.05 eV on a centre and 1 point on a share nine times in ten, but another choice of orbitals often changes a share by 10 to 60% of itself, and typically moves a centre by 0.1 eV, or by 0.3 for an early metal's d and 0.7 for a metal's p."}, "notes": ["Our DFT code projects the states on free atoms' orbitals, made orthogonal by Löwdin's method, and our own script averages over energy, so counts and shares are approximate.", "A shell's centre is the mean energy of the middle 80% of its filled states, over all its element's atoms, and its marks are the means around their 10% and 90% points. Its count includes its share of the bonds, so a formally empty shell has one too.", "What a shell has below the lowest energy that is counted, as in the 2s bands of N, O and F, is left out, so its count can be short.", "Energies are from the valence-band top, and states are counted down to −12 eV, or −17 for Ba 5p and Bi 6s. A shell may have gaps between its marks, so its centre is a mean and needn't be a level. Weight in a distant band can pull a mark far out, and the centre too.", "The shares of the highest filled and the lowest empty state are means over any states that are degenerate with them. Those within 0.3 eV can differ, since a flatter band nearby can outweigh that state.", "The rest of the states lies in shells that aren't named, such as most elements' outer s, or in no orbital, as between the atoms. Most metals' empty p shells aren't projected on, so their neighbours' counts and shares take in part of that weight.", "The empty d shell of Ba is projected on for the shares, and not for the counts.", "The d shell of Ba is wide enough to take in part of the neighbours' states, so its weight in the filled states can be too high.", "These states are calculated without spin–orbit coupling, which would split Ba 5p and Bi 6p.", "The remaining notes are on the crystal's structure and ground state.", "With spin–orbit coupling a gap in r²SCAN is usually too narrow, so it needn't be nearer the real one than the gap without."], "caution": "The crystal's structure or ground state is in some doubt; see the notes after the results.", "values": {"filled_shells": {"Ba 5p": {"electrons_per_atom": 5.9, "centre_eV": -10.11, "lower_mark_eV": -10.3, "upper_mark_eV": -9.4}, "Bi 6s": {"electrons_per_atom": 1.8, "centre_eV": -7.41, "lower_mark_eV": -9.1, "upper_mark_eV": -0.4}, "Bi 6p": {"electrons_per_atom": 1.2, "centre_eV": -3.62, "lower_mark_eV": -4.4, "upper_mark_eV": -1.2}, "V 3d": {"electrons_per_atom": 3.0, "centre_eV": -2.98, "lower_mark_eV": -4.2, "upper_mark_eV": -1.8}, "O 2p": {"electrons_per_atom": 4.9, "centre_eV": -1.99, "lower_mark_eV": -3.8, "upper_mark_eV": -0.5}}, "shares_within_0.3_eV_of_the_valence_band_top_percent": {"O 2p": 83, "Bi 6s": 9, "V 3d": 3, "Bi 6p": 2, "Ba 5d": 1, "the rest": 3}, "shares_within_0.3_eV_of_the_conduction_band_bottom_percent": {"V 3d": 69, "O 2p": 22, "Bi 6p": 4, "Ba 5d": 2, "the rest": 4}, "shares_of_the_highest_filled_state_percent": {"O 2p": 77, "Bi 6s": 12, "V 3d": 4, "Bi 6p": 3, "Ba 5d": 1, "the rest": 2}, "shares_of_the_lowest_empty_state_percent": {"V 3d": 71, "O 2p": 17, "Bi 6p": 5, "Ba 5d": 2, "the rest": 5}}, "structure": {"cell": {"a": 12.347, "b": 7.745, "c": 11.315, "beta": 103.21}, "sites": [["Ba", "4e", 0.0544, 0.2491, 0.39], ["Ba", "4e", 0.2692, 0.729, 0.9432], ["Bi", "4e", 0.4975, 0.5014, 0.7311], ["V", "4e", 0.1818, 0.0197, 0.1749], ["V", "4e", 0.1863, 0.0195, 0.6699], ["V", "4e", 0.4018, 0.2454, 0.4759], ["O", "4e", 0.1058, 0.556, 0.7683], ["O", "4e", 0.1117, 0.5607, 0.0396], ["O", "4e", 0.1242, 0.555, 0.5366], ["O", "4e", 0.1312, 0.5577, 0.2802], ["O", "4e", 0.1671, 0.2498, 0.6679], ["O", "4e", 0.2824, 0.1375, 0.4465], ["O", "4e", 0.3134, 0.5596, 0.723], ["O", "4e", 0.3193, 0.5535, 0.187], ["O", "4e", 0.378, 0.0422, 0.9743], ["O", "4e", 0.481, 0.2037, 0.3667], ["O", "4e", 0.4861, 0.1957, 0.6205]], "relaxed_in": "r²SCAN", "starting_structure": "a calculated one from the Materials Project"}, "ground_state": {"method": "r²SCAN", "program": "our DFT code", "energy_above_hull_meV_per_atom": 0, "magnetic_order": "none"}, "notes_on_the_results": {"notes": ["The highest energy at which Ba 5p holds most of the states is −9.87 eV, and the next band begins 0.70 eV above that.", "The remaining notes are on the crystal's structure and ground state.", "Another structure of this formula, a measured one (COD 2002620) in space group P2_1/c too but with its atoms arranged differently, lies 14 meV per atom above the crystal.", "The ground state's band edges weren't searched for again with spin–orbit coupling, so its gap with that may be too wide.", "Without spin–orbit coupling, a wide gap in r²SCAN of an oxide of Bi is typically within about 10% of the measured edge of absorption."]}, "run_times": {"this_property": ["Our DFT code, r²SCAN single point with density of states, 2 runs (68 atoms, 36 k-points, 175-point k-mesh for the density of states): 6.0 to 6.6 min each on 16 vCPUs (AMD EPYC).", "Of these, the runs added for the analysis of the shells (methods run: r²SCAN) used 96 vCPU-minutes.", "Of these, the runs added for the analysis of the band edges (methods run: r²SCAN) used 1.8 vCPU-hours.", "A calculation may also rest on runs that weren't added for it."]}}